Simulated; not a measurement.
{"formula": "CoO", "space_group": "R-3m", "property": "a structure, formation energy and energy above competing phases from up to four learned potentials", "method": {"name": "a look by learned potentials, starting from the crystal as relaxed in r²SCAN+U (U = 2.3 eV on Co)", "program": "UPET 0.3.1; MACE 0.3.16; ASE 3.30", "run_in": "the learned potential PET-OMATPES", "as_run": ["Learned potentials relaxed the crystal again, with its symmetry kept, so the structure and all values here come from their relaxations and not from DFT's. They give no moments and no gap. This is PET-OMATPES's structure."], "in_general": "Up to four learned potentials, and not DFT, relax the crystal, its elements and its likeliest competing phases: PET-MAD 1.6 and PET-OMATPES, which learned r²SCAN, and PET-OMat and MACE-MPA-0, which learned PBE. The first that suits it gives the values. None has dispersion or tells magnetic orders apart. For nine in ten dense, nonmagnetic crystals, volume was within 1% of r²SCAN's, and energy above competing phases within 25 meV per atom. ASE relaxes each structure, and our own scripts compare their energies. A gas is taken as a solid, with a fixed correction to r²SCAN's gas in the potentials that learned that functional."}, "notes": ["potential | learned from | space group | volume (Å³ per atom) | formation energy (eV per atom) | height above the lowest mixture (meV per atom) | height above the formula's lowest other listed structure (meV per atom)", "PET-OMATPES learned plain r²SCAN, with no Hubbard U and no fitted references, so its energies aren't on the scale of a ground state in r²SCAN+U.", "Fixed settings of the potentials' relaxations of a crystal and its competing phases, unless a run says otherwise: BFGS moves the atoms and the cell together, in steps of up to 0.15 Å, until the forces are under 0.003 eV/Å or ten energies in a row lie within 0.04 meV per atom. It stops after 300 steps, or fewer in a cell of over 20 atoms, and has then settled only if its energy moved by under 2 meV per atom in the last fifth of those steps."], "caution": "Some of these results are doubtful; see the notes after them.", "structure": {"cell": {"a": 3.025, "c": 7.321}, "sites": [["Co", "3a", 0, 0, 0], ["O", "3b", 0, 0, 0.5]], "relaxed_in": "r²SCAN+U (U = 2.3 eV on Co)", "starting_structure": "a measured one from the Crystallography Open Database"}, "values": {"volume_in_a_learned_potential_at_its_own_relaxed_structure_in_Å³_per_atom": 9.32, "formation_energy_in_a_learned_potential_at_its_own_relaxed_structures_in_eV_per_atom": -1.024, "energy_above_competing_phases_in_a_learned_potential_at_its_own_relaxed_structures_in_meV_per_atom": 139}, "notes_on_the_results": {"notes": ["Learned potentials relaxed the crystal again, with its symmetry kept, so the structure and all values here come from their relaxations and not from DFT's. They give no moments and no gap. This is PET-OMATPES's structure.", "Relaxed CoO: space group Fm-3m, 2 atoms in the primitive cell, 9.32 Å³ per atom, 6.68 g/cm³", "{\"group\": \"Fm-3m\", \"cell\": {\"a\": 4.209}, \"sites\": [[\"Co\", \"4a\", 0, 0, 0], [\"O\", \"4b\", 0.5, 0.5, 0.5]]}", "The crystal began in space group R-3m with 2 atoms in the primitive cell, and ended within 0.03 Å of this higher symmetry.", "Neighbours: Co has 6 O at 2.10 Å [CoO₆ octahedron]. O has 6 Co at 2.10 Å. The shortest Co–Co distance is 2.98 Å.", "PET-OMATPES | r²SCAN | Fm-3m | 9.32 | −1.024 | 139 | 56", "PET-OMat | PBE | Fm-3m | 9.87 | not given | not given | 39", "MACE-MPA-0 | PBE | Fm-3m | 10.18 | not given | not given | 59", "Each potential's energies are on its own scale. It relaxed the elements too, and the listed phases that were likeliest to compete: one compound of another formula and 2 other structures of this formula. In PET-OMATPES the energy above these competing phases is 139 meV per atom, which is the height above the mixture.", "PET-MAD is left out, since it learned from calculations without spin. PET-OMat and MACE-MPA-0 learned the oxides and fluorides of Co with a Hubbard U and the metal without, so those energies can't be compared. Given the above, the following numbers count as no result, and can be far off. PET-MAD gave a volume of 8.41 Å³ per atom, a formation energy of −0.844 eV per atom, a height of 320 meV per atom above the lowest mixture and a height of 14 meV per atom above the formula's lowest other listed structure. PET-OMat gave a formation energy of −0.039 eV per atom and a height of 216 meV per atom above the lowest mixture. MACE-MPA-0 gave a formation energy of 0.096 eV per atom and a height of 175 meV per atom above the lowest mixture.", "In each potential, the lowest mixture is 88% Co₃O₄ (from the Materials Project, space group Fd-3m) and 12% elemental Co (space group P6_3/mmc), by atoms. In each potential, the formula's lowest other listed structure is CoO (from the Materials Project, space group P6_3mc).", "Relaxing the crystal took 4 steps in PET-OMATPES (from PET-OMat's result), 8 steps in PET-OMat and 7 steps in MACE-MPA-0."]}, "run_times": {"this_calculation": ["The learned potentials MACE-MPA-0, PET-MAD, PET-OMat and PET-OMATPES, relaxation in each, 7 runs: from 13 s (4 atoms) to 48 s (8 atoms) on 4 vCPUs (AMD EPYC), summing to 2.4 min."]}}